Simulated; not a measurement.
{"formula": "Pb3O5", "space_group": "Cmce", "property": "spin–orbit splittings at the band edges", "method": {"name": "r²SCAN with spin–orbit coupling", "program": "dft", "known_error": "In our tests on 11 semiconductors with no atom heavier than tellurium, r²SCAN's split-off energies were typically 5% under the measured ones (in Carrier and Wei, arXiv:cond-mat/0403409), while its gaps are usually too narrow, and its spin splittings have had only one test against measurement (Sakano et al., arXiv:1205.3005)."}, "notes": ["The bands, and so the gap, were made self-consistent with spin–orbit coupling, with no atom moved.", "The crystal has an inversion, which with time reversal keeps every level twofold, so no band's spins are split.", "Coordinates of k are in the reciprocal axes of the conventional cell.", "The remaining notes are on the crystal's structure and ground state.", "The gap in r²SCAN is typically 20 to 30% too narrow, by our tests."], "values": {"r²SCAN_gap_without_the_coupling_eV": 1.29, "r²SCAN_gap_with_the_coupling_eV": 1.31, "valence_top_at": "near k = (0, 0, 0.17)", "conduction_bottom_at": "Γ", "valence_spin_splitting_meV": 0, "valence_spin_splitting_coefficient_α_eV_Å": 0, "conduction_spin_splitting_meV": 0, "conduction_spin_splitting_coefficient_α_eV_Å": 0}, "structure": {"cell": {"a": 7.918, "b": 22.61, "c": 10.901}, "sites": [["Pb", "4a", 0, 0, 0], ["Pb", "4b", 0.5, 0, 0], ["Pb", "8e", 0.25, 0.0806, 0.25], ["Pb", "8e", 0.25, 0.2626, 0.25], ["Pb", "8e", 0.25, 0.4202, 0.25], ["Pb", "8f", 0, 0.1651, 0.0007], ["Pb", "8f", 0, 0.1739, 0.5072], ["O", "8f", 0, 0.0756, 0.1054], ["O", "8f", 0, 0.0754, 0.8361], ["O", "8f", 0, 0.0883, 0.4254], ["O", "8f", 0, 0.2434, 0.6692], ["O", "16g", 0.2029, 0.2015, 0.3931], ["O", "16g", 0.2153, 0.0085, 0.6233], ["O", "16g", 0.2236, 0.1547, 0.6255]], "relaxed_in": "r²SCAN", "starting_structure": "a calculated one from the Materials Project"}, "ground_state": {"method": "r²SCAN", "program": "dft", "energy_above_hull_meV_per_atom": 53, "magnetic_order": "none"}, "notes_on_the_results": {"notes": ["Without the coupling, neither edge is a threefold level that lies clear of the other bands, so no split-off energy is given."]}, "run_times": {"this_property": ["r²SCAN+SOC single point with band energies (64 atoms, 15 k-points, with a search for the band edges over many further k-points): 1.8 min on 16 vCPUs (AMD EPYC)."]}}